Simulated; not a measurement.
{"formula": "VTe2", "space_group": "C2/m", "property": "surface energy and work function", "of": {"face": "(2 0 -1)", "termination": "2 Te, with Te at 0.34 Å beneath it as cut"}, "method": {"name": "r²SCAN+rVV10 on a slab", "program": "dft", "known_error": "In our r²SCAN tests on four faces of Fe and Ni, work functions were 0.25 to 1.0 eV too low, and Fe's mean surface energy matched measurement; other magnets' are untested."}, "notes": ["The slab was started in the crystal's magnetic order, and no other was tried at the face.", "The surface stress is rough: in our test on one face of a metal, it went from 0.8 to 1.9 N/m with the mesh and the thickness.", "Layers, chains or molecules can stay where the learned potential left them, with forces under the limit, so the outer atoms' moves are unsure.", "The moments are sizes, for each element's outermost atoms, however deep those lie. Each is within a sphere whose radius is about 0.4 of its atom's shortest bond, so a change in that bond at the face changes the value by that alone.", "The cut breaks no bond between nearest neighbours.", "The slab is bare and stoichiometric. A learned potential (PET-OMat) chose its cut and starting positions, from which r²SCAN+rVV10 relaxed it. A reconstruction may have been missed, and no other thickness was tried.", "The values leave out spin–orbit coupling.", "The remaining notes are on the crystal's structure and ground state.", "A real form can lie above another if it is made at high pressure or temperature. DFT can also misrank two forms, as r²SCAN puts rutile above anatase, and hcp Co above bcc.", "r²SCAN+rVV10 can give a metal moments that are too large, or that the real one lacks, and can choose the wrong order.", "r²SCAN's large moments on V made several metals' volumes over 5% too large in our tests."], "caution": "The crystal's structure or ground state is in some doubt; see the notes after the results.", "structure": {"cell": {"a": 14.315, "b": 3.788, "c": 9.068, "beta": 108.31}, "sites": [["V", "2a", 0, 0, 0], ["V", "4i", 0.3516, 0, 0.6945], ["Te", "4i", 0.0158, 0, 0.3064], ["Te", "4i", 0.2957, 0, 0.3734], ["Te", "4i", 0.3583, 0, 0.9842]], "relaxed_in": "r²SCAN+rVV10", "starting_structure": "a calculated one from the Materials Project", "slab": {"atoms": 18, "thickness_A": 12.8, "surface_cell": {"a": 3.79, "b": 9.81, "gamma": 78.9}}}, "values": {"surface_energy_J_per_m2": 0.23, "cleavage_energy_meV_per_A2": 28.8, "work_function_eV": 5.18, "tensile_surface_stress_averaged_over_directions_N_per_m": 0.3, "outer_atoms_move_out_from_slab_middle_A": {"Te": 0.03}, "moment_within_spheres_of_topmost_atoms_μB": {"V": 1.71}, "their_moment_within_spheres_in_the_crystal_μB": {"V": 1.7}}, "measured": ["Measured on VTe2 (P-3m1): work function 4.7 eV (film, 1 layer, (001) face, 300 K, synchrotron photoemission)."], "ground_state": {"method": "r²SCAN+rVV10", "program": "dft", "energy_above_hull_meV_per_atom": 93, "magnetic_order": "ferromagnetic", "kind_of_order_is_decided_in_this_method": false}, "notes_on_the_results": {"notes": ["The remaining notes are on the crystal's structure and ground state.", "The crystal lies 93 meV per atom above another structure of this formula, one built by analogy with a form of MnTe₂, in space group Pa-3.", "The magnetic order is undecided, since the lowest states are too close to rank with confidence."]}, "run_times": {"this_property": ["The learned potential PET-OMat, first guess at the structure, which DFT may not use (9 atoms): 9 s on 4 vCPUs (Intel Xeon).", "The learned potential PET-OMat, screening and relaxations of candidate slabs, 3 runs (at most 96 atoms): from 61 s (1 face) to 2.9 min (15 faces) on 16 vCPUs, summing to 5.5 min.", "r²SCAN+rVV10 relaxation in a fixed cell, 3 runs (spin-polarised, cell with vacuum): from 60 s (18 atoms, 40 k-points, 5 steps) to 4.3 min (27 atoms, 30 k-points, 10 steps) on 16 vCPUs (AMD EPYC), summing to 7.2 min.", "r²SCAN+rVV10 single point, 6 runs (spin-polarised): from 61 s (18 atoms, 90 k-points, cell with vacuum) to 3.1 min (9 atoms, 960 k-points) on 16 vCPUs, summing to 11 min.", "Together these used 6.3 vCPU-hours.", "These runs were for 3 cuts of its faces together."]}}